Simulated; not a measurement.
{"formula": "CaZnOS", "space_group": "Cmc2_1", "property": "orbital make-up of the electronic states", "method": {"name": "r²SCAN, with Löwdin's projections of the states", "program": "our DFT code", "known_error": "In our tests on 61 crystals, our DFT code and VASP agreed within 0.05 eV on a centre and 1 point on a share nine times in ten, but another choice of orbitals often changes a share by 10 to 60% of itself, and typically moves a centre by 0.1 eV, or by 0.3 for an early metal's d and 0.7 for a metal's p."}, "notes": ["Our DFT code projects the states on free atoms' orbitals, made orthogonal by Löwdin's method, and our own script averages over energy, so counts and shares are approximate.", "A shell's centre is the mean energy of the middle 80% of its filled states, over all its element's atoms, and its marks are the means around their 10% and 90% points. Its count includes its share of the bonds, so a formally empty shell has one too.", "What a shell has below the lowest energy that is counted, as in the 2s bands of N, O and F, is left out, so its count can be short.", "In our tests against measurement (in arXiv:1505.05245 and arXiv:2007.11150), r²SCAN put the d states of Zn and Cd 1.6 to 3.2 eV too high.", "Energies are from the valence-band top, and states are counted down to −12 eV, or −17 for Zn 3d. A shell may have gaps between its marks, so its centre is a mean and needn't be a level. Weight in a distant band can pull a mark far out, and the centre too.", "The shares of the highest filled and the lowest empty state are means over any states that are degenerate with them. Those within 0.3 eV can differ, since a flatter band nearby can outweigh that state.", "The empty d shell of Ca is projected on for the shares, and not for the counts.", "The d shell of Ca is wide enough to take in part of the neighbours' states, so its weight in the filled states can be too high.", "The remaining notes are on the crystal's structure and ground state.", "The gap in r²SCAN is typically 20 to 30% too narrow, by our tests."], "caution": "Some of these results are doubtful; see the notes after them.", "values": {"filled_shells": {"Zn 3d": {"electrons_per_atom": 9.9, "centre_eV": -5.33, "lower_mark_eV": -5.8, "upper_mark_eV": -3.6}, "O 2p": {"electrons_per_atom": 5.4, "centre_eV": -2.29, "lower_mark_eV": -5.2, "upper_mark_eV": -0.9}, "S 3p": {"electrons_per_atom": 5.4, "centre_eV": -1.83, "lower_mark_eV": -4.3, "upper_mark_eV": -0.6}}, "shares_within_0.3_eV_of_the_valence_band_top_percent": {"S 3p": 66, "O 2p": 22, "Zn 3d": 9, "Ca 3d": 2, "the rest": 2}, "shares_within_0.3_eV_of_the_conduction_band_bottom_percent": {"S 3p": 5, "O 2p": 3, "Ca 3d": 3, "the rest": 88}, "shares_of_the_highest_filled_state_percent": {"S 3p": 75, "O 2p": 16, "Zn 3d": 8, "the rest": 1}, "shares_of_the_lowest_empty_state_percent": {"S 3p": 3, "Ca 3d": 3, "O 2p": 2, "the rest": 92}}, "structure": {"cell": {"a": 3.75, "b": 13.137, "c": 5.711}, "sites": [["Ca", "4a", 0, 0.1581, 0], ["Zn", "4a", 0, 0.4357, 0.0911], ["O", "4a", 0, 0.4348, 0.4376], ["S", "4a", 0, 0.1671, 0.495]], "relaxed_in": "r²SCAN", "starting_structure": "a calculated one from the Open Quantum Materials Database"}, "ground_state": {"method": "r²SCAN", "program": "our DFT code", "energy_above_hull_meV_per_atom": 24, "magnetic_order": "none"}, "notes_on_the_results": {"notes": ["The rest of the states lies in shells that aren't named, such as most elements' outer s, or in no orbital, as between the atoms. At the conduction-band bottom it is so large that the named shells are a poor description. Most metals' empty p shells aren't projected on, so their neighbours' counts and shares take in part of that weight.", "The remaining notes are on the crystal's structure and ground state.", "Another structure of this formula, one from the Materials Project in space group P6_3mc, lies 19 meV per atom below the crystal."]}, "run_times": {"this_property": ["Our DFT code, r²SCAN single point with density of states, 2 runs (8 atoms, 245 k-points, 2,250-point k-mesh for the density of states): 25 to 33 s each on 16 vCPUs (AMD EPYC).", "Of these, the runs added for the analysis of the shells (methods run: r²SCAN) used 8.8 vCPU-minutes.", "Of these, the runs added for the analysis of the band edges (methods run: r²SCAN) used 6.7 vCPU-minutes.", "A calculation may also rest on runs that weren't added for it."]}}